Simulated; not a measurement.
{"step": "HCHO* → HCO* + H*", "covered_by": "F*, 12 in the cell, or 10.7 a nm²", "face": "Mo(110)", "about": "Part of a network of reactions for the thermal atomic layer deposition of Mo on itself. The slab was cut from the crystal at rev-vdW-DF2's lattice (a = 3.149 Å), and is 6.7 Å thick, with its lowest 50% of atoms held. In rev-vdW-DF2's tests of this slab with Cl, CO and an adatom, a finer k-mesh than the energies' moved an energy of adsorption by up to 0.03 eV (1.5%), a wider cell (where the site was the same) by 0.02 eV (0.8%), and more held layers by 0.02 eV (0.9%), where the percentages are of those energies' mean size. ", "method": "Plane-wave PAW DFT in our DFT code. rev-vdW-DF2 made the structures and vibrations, from starts that learned potentials proposed, and r²SCAN+rVV10, optB88-vdW and RPBE are single points on those structures. optB88-vdW is close kin to rev-vdW-DF2, so their agreement shows little. RPBE has no dispersion, so it binds large fragments too weakly, to the slab and to each other. A star marks what is adsorbed. Energies are electronic, with no zero-point energy unless they say so. PET-MAD ran with D3 dispersion. The slab is Mo64, with its lowest 32 atoms held, in a cell of 1.12 nm² by 22.5 Å, with a dipole correction. Its k-mesh is 2×2 shifted for structures and 3×3 for energies, which are extrapolated from a Gaussian smearing of 0.2 eV. Each energy had a search for lower electronic states. rev-vdW-DF2's also tested for a magnet, and the other methods have spin only where it found one. In a bond or a structure the slab's atoms are marked (s) and the layer's (l), and z is from the slab's highest atom under the layer alone. Atoms count as bonded within 1.22 times the sum of their covalent radii plus 0.1 Å, and hollows of different stacking aren't told apart. Wavenumbers are with the slab held still, so by the reduced mass the stretch of a bond to one of its atoms is too low, by up to about half where that atom is much the lighter. The layer is held still too, so the stretch of a heavy atom's bond to one of its light atoms can be several times too low. The layer's copies are spectators, and whatever the equation names is added to them. Every structure has that same count, which stay whole on the slab but are arranged anew, and its energy is taken against the layer alone, as its own search arranged it, which needn't be the lowest way. What is added can squeeze the spectators into the rest of a small cell, which can cost more than on a wide face at this coverage. Only a metal atom that is added, bare or in a complex, may bond to spectators, and not if one of its ligands is their like. Any other bond to one counts as another species, and so as another step. Whether such a layer would form, or last at a process's temperature, isn't tested here. Each reactant and product is at its lowest found, in a cell of its own with the whole layer.", "the_layer_alone_in_rev-vdW-DF2": {"copies_by_their_bonds": {"F to 3 Mo": 8, "F to 2 Mo": 4}}, "search": "The learned potential PET-MAD began 18 scans and 40 guesses with the bonds half made, tried tops in 64 further arrangements of the spectators, and refined the lowest. DFT tried 3 of its lowest paths, and a lower one may exist. Moves between sites, of the spectators too, are taken to be faster than the step.", "known_errors": ["Against 15 barriers of small molecules on Ru, Rh, Ir and NiAl, derived from measurements (three are those of functionals that match molecular beams, one of them RPBE), the mean absolute error was 0.41 eV (46% of the mean size) in rev-vdW-DF2, 0.50 (55%) in r²SCAN+rVV10, 0.35 (39%) in optB88-vdW and 0.16 (18%) in RPBE. On average rev-vdW-DF2 put the 7 from the gas 0.56 eV (77%) too low, the 5 splittings on the surface 0.29 eV (31%) too low and the 3 recombinations 0.28 eV (22%) too high. In rev-vdW-DF2, 29 differences between them of over 0.2 eV (0.87 on average) were 58% off, and 86% had the right sign. So rev-vdW-DF2 missed our pass mark (0.2 eV and 25%, with differences under 50% off and 85% right in sign). RPBE met it. Trends between faces are barely tested. No measured case had a halogen, a precursor or a large ligand, or was on Mo or a silicide.", "That check is of clean faces. Among spectators only two values were checked, water's binding among O on Ru and CO's barrier to burning among O on Rh (with 0.44 of a layer, against the measured 0.5), and the mean absolute error was 0.18 eV (20% of the mean size) in rev-vdW-DF2, 0.33 (37%) in r²SCAN+rVV10, 0.18 (21%) in optB88-vdW and 0.27 (30%) in RPBE. These are too few for a pass.", "A lower arrangement may exist. A fragment that is no step's reactant has seldom had such a start.", "Of 161 random states and tops on covered faces, a search twice as long from another seed found one lower by over 0.1 eV for 29 (18%), by 1.12 eV at most, and only a higher one for 25. It found one for 1 of the 2 that had none.", "In 14 random cases with no spin in the narrower cells, VASP's r²SCAN+rVV10 gave the saddles' heights over their two ends within 0.008 eV of this program's on average (1.0% of their mean size), and 0.04 eV at worst."], "outcome": "The top is a saddle that was converged on DFT's forces, with a negative curvature along its mode. DFT relaxations from its two sides gave the structures before and after it. Those could stop at 0.05 eV/Å, so either may be a shelf and no true minimum.", "top_above_the_reactants_eV": {"covered": {"rev-vdW-DF2": 0.45, "r²SCAN+rVV10": 0.45, "optB88-vdW": 0.49, "RPBE": 0.49, "range": "0.04 eV, 9% of their mean size (0.04 eV without RPBE)"}, "clean": {"rev-vdW-DF2": 0.41, "r²SCAN+rVV10": 0.43, "optB88-vdW": 0.43, "RPBE": 0.42}}, "top_above_the_free_molecule_eV": {"covered": {"rev-vdW-DF2": -1.62, "r²SCAN+rVV10": -1.84, "optB88-vdW": -1.49, "RPBE": -0.78, "range": "1.06 eV, 74% of their mean size (0.35 eV without RPBE)", "signs": "agree"}, "clean": {"rev-vdW-DF2": -1.98, "r²SCAN+rVV10": -2.25, "optB88-vdW": -1.9, "RPBE": -1.15}}, "top_above_the_products_eV": {"covered": {"rev-vdW-DF2": 0.92, "r²SCAN+rVV10": 0.98, "optB88-vdW": 0.95, "RPBE": 0.94, "range": "0.06 eV, 6% of their mean size (0.06 eV without RPBE)"}, "clean": {"rev-vdW-DF2": 0.87, "r²SCAN+rVV10": 0.93, "optB88-vdW": 0.88, "RPBE": 0.84}}, "reaction_energy_eV": {"covered": {"rev-vdW-DF2": -0.48, "r²SCAN+rVV10": -0.52, "optB88-vdW": -0.46, "RPBE": -0.45, "range": "0.07 eV, 15% of their mean size (0.06 eV without RPBE)", "signs": "agree"}, "clean": {"rev-vdW-DF2": -0.46, "r²SCAN+rVV10": -0.49, "optB88-vdW": -0.44, "RPBE": -0.42}}, "rise_of_the_top_from_the_clean_face_eV": {"r²SCAN+rVV10": 0.4, "optB88-vdW": 0.41, "signs": "agree"}, "rates": {"about": "By transition-state theory, at kT/h over the highest in free energy of the top and the two sides, with no tunnelling, diffusion or count of equivalent paths. Where two fragments meet, a constant is per site, and is to be multiplied by both coverages. The adsorbate's atoms vibrate harmonically on a rigid slab, with imaginary modes and those under 50 cm⁻¹ raised to that, which understates the entropy of what is loosely bound. They leave out the layer's own vibrations and the entropy of its arrangements.", "°C": [200, 300, 400], "forward": {"rev-vdW-DF2_zero_point_change_to_the_top_eV": -0.13, "rev-vdW-DF2_prefactor_over_the_top_at_300_°C_per_s": "1.1e+13", "log10_rate_constant_per_s": {"rev-vdW-DF2": [9.6, 10.3, 10.7], "r²SCAN+rVV10": [9.5, 10.2, 10.7], "optB88-vdW": [9.2, 9.9, 10.4], "RPBE": [9.1, 9.9, 10.4], "range": [0.5, 0.4, 0.3], "range_without_RPBE": [0.4, 0.4, 0.3]}}, "backward": {"rev-vdW-DF2_zero_point_change_to_the_top_eV": -0.04, "rev-vdW-DF2_prefactor_over_the_top_at_300_°C_per_s": "1.2e+13", "log10_rate_constant_per_s": {"rev-vdW-DF2": [3.6, 5.3, 6.5], "r²SCAN+rVV10": [3.0, 4.8, 6.1], "optB88-vdW": [3.3, 5.1, 6.3], "RPBE": [3.4, 5.1, 6.3], "range": [0.6, 0.5, 0.4], "range_without_RPBE": [0.6, 0.5, 0.4]}}, "from_the_gas": {"about": "Of an ideal gas that is trapped at every collision, and then either leaves or takes this step, on 15 sites a nm². It assumes a free way to where the path begins, which may be a ready hole in the layer, so the real chance may be orders of magnitude lower.", "collisions_per_site_and_s_at_10_Pa": [15000.0, 13000.0, 12000.0], "log10_chance_per_collision_if_the_way_in_is_free": {"rev-vdW-DF2": [0.0, 0.0, 0.0], "r²SCAN+rVV10": [0.0, 0.0, 0.0], "optB88-vdW": [0.0, 0.0, 0.0], "RPBE": [0.0, 0.0, 0.0], "range": [0.0, 0.0, 0.0], "range_without_RPBE": [0.0, 0.0, 0.0]}}}, "in_rev-vdW-DF2": {"apart": {"HCHO*": "C to 3 Mo; H to 1 Mo; O to 2 Mo", "HCO*": "C to 3 Mo; O to 2 Mo", "H*": "H to 3 Mo"}, "along_the_path": {"before": {"eV_against_the_top_on_the_structures_mesh": -0.44, "parting_C1–H2_Å": 1.16, "bonded": "C to 3 Mo; H to 1 Mo; O to 2 Mo"}, "top": {"eV_against_the_top_on_the_structures_mesh": 0.0, "parting_C1–H2_Å": 1.67, "bonded": "C to 3 Mo; H to 1 Mo; O to 2 Mo"}, "after": {"eV_against_the_top_on_the_structures_mesh": -0.53, "parting_C1–H2_Å": 2.49, "bonded": "C to 3 Mo; H to 3 Mo; O to 2 Mo"}}, "at_the_top": {"bonds_to_the_slab_Å": {"C1–Mo(s)": [2.16, 2.36, 2.47], "H2–Mo(s)": [1.78], "O4–Mo(s)": [2.11, 2.18]}, "own_bonds_Å": {"C1–H3": 1.1, "C1–O4": 1.38}, "bader_charge_e": -1.04, "bader_charges_e": {"C1": 0.04, "H2": -0.14, "H3": 0.1, "O4": -1.04}, "work_function_eV": {"the_layer_alone": 5.59, "with_it": 5.82}, "wavenumbers_cm-1": "874i 207 255 306 407 516 577 846 994 1202 1691 2955", "to_the_nearest_spectators_Å": ["O4–F(l) 2.67", "H2–F(l) 2.93", "C1–F(l) 3.00"], "structure_Å": "C1 0.00 0.00 1.47; H2 -0.24 -1.65 1.56; H3 -0.49 0.32 2.41; O4 1.38 0.04 1.56; Mo(s) -0.55 -1.32 -0.16; Mo(s) -1.47 1.24 -0.08; Mo(s) 1.16 1.32 -0.11; Mo(s) 2.27 -1.19 0.00; F(l) 3.59 -1.46 1.63; F(l) -1.12 -4.44 1.39; F(l) -2.93 0.66 1.42"}}, "doubts": ["The barrier to getting through the layer from the gas has no estimate here, and may be what limits this step."], "run_times": ["a search for a fragment's layers with the learned potential PET-MAD (90 atoms): 5,253 s on 16 vCPUs (AMD EPYC).", "anneals by molecular dynamics, and relaxations with a learned potential, and not DFT (76 atoms): 202 s on one shared H100.", "relaxations with a learned potential, and not DFT (76 atoms): 2 s on one shared H100.", "rev-vdW-DF2 relaxation of a slab in our DFT code, 5 runs (76 atoms): 44 to 126 s each on 16 vCPUs (AMD EPYC, Intel Xeon).", "rev-vdW-DF2 single point on a slab in our DFT code, with a search for lower electronic states, 3 runs (76 to 80 atoms): 23 to 334 s each on 16 vCPUs (AMD EPYC).", "a search for a fragment's poses with the learned potential PET-MAD (68 atoms): 79 s on 16 vCPUs (AMD EPYC).", "a search for a step's saddles with the learned potential PET-MAD, 2 runs (68 to 80 atoms): 468 to 800 s each on 16 vCPUs (AMD EPYC, Intel Xeon).", "a search for a fragment's poses among spectators with the learned potential PET-MAD (80 atoms): 207 s on 16 vCPUs (Intel Xeon).", "rev-vdW-DF2 search for a saddle and its ends in our DFT code, with the learned potential PET-MAD choosing the steps (80 atoms): 978 s on 16 vCPUs (AMD EPYC).", "r²SCAN+rVV10 single point on a slab in our DFT code, with a search for lower electronic states, 2 runs (76 to 80 atoms): 140 to 183 s each on 16 vCPUs (AMD EPYC, Intel Xeon).", "optB88-vdW single point on a slab in our DFT code, with a search for lower electronic states, 2 runs (76 to 80 atoms): 45 to 69 s each on 16 vCPUs (AMD EPYC).", "RPBE single point on a slab in our DFT code, with a search for lower electronic states, 2 runs (76 to 80 atoms): 31 to 59 s each on 16 vCPUs (AMD EPYC, Intel Xeon).", "rev-vdW-DF2 force constants of an adsorbate by finite differences in our DFT code (80 atoms): 437 s on 16 vCPUs (Intel Xeon)."]}